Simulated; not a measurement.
{"formula": "Ba4LaMn3O12", "space_group": "R-3m", "property": "orbital make-up of the electronic states", "method": {"name": "r²SCAN+U (U = 1.7 eV on Mn), with Löwdin's projections of the states", "program": "our DFT code", "known_error": "In our tests on eleven compounds of Cr to Ni, VASP's U, which acts on other orbitals than our DFT code's, gave the d states 1 to 9 points more of the valence edge, in one made the lowest empty state another band's, and moved the d states' centre up by up to 0.4 eV and the anion's p down by up to 0.6 in the five where those were compared, while another choice of orbitals often changes a share by 10 to 60% of itself."}, "notes": ["Our DFT code projects the states on free atoms' orbitals, made orthogonal by Löwdin's method, and our own script averages over energy, so counts and shares are approximate.", "A shell's centre is the mean energy of the middle 80% of its filled states, over all its element's atoms, and its marks are the means around their 10% and 90% points. Its count includes its share of the bonds, so a formally empty shell has one too.", "What a shell has below the lowest energy that is counted, as in the 2s bands of N, O and F, is left out, so its count can be short.", "Energies are from the Fermi level, and states are counted down to −12 eV, or −17 for Ba 5p. A shell may have gaps between its marks, so its centre is a mean and needn't be a level. Weight in a distant band can pull a mark far out, and the centre too.", "The U lowers the filled states of the shell that it acts on and raises the empty ones, so these figures depend on its size.", "Densities of states are of both spins, and are converged to about 5%, except beside narrow peaks and in dips. Those at the Fermi level are averaged over about 0.1 eV, so beside a steep edge they take in its tail.", "The rest of the states lies in shells that aren't named, such as most elements' outer s, or in no orbital, as between the atoms. Most metals' empty p shells aren't projected on, so their neighbours' counts and shares take in part of that weight.", "The empty d shell of Ba is projected on for the shares, and not for the counts.", "The d shells of Ba and La are wide enough to take in part of the neighbours' states, so their weight in the filled states and at the Fermi level can be too high.", "The f shell of La is empty in the free atom, so its count is mixed in from other states, and its weight in the filled states and at the Fermi level depends much on the projection.", "These states are calculated without spin–orbit coupling, which would split Ba 5p.", "The remaining notes are on the crystal's structure and ground state.", "r²SCAN+U can choose the wrong magnetic order, or give one to a crystal that really has none."], "caution": "The crystal's structure or ground state is in some doubt; see the notes after the results.", "values": {"filled_shells": {"Ba 5p": {"electrons_per_atom": 5.9, "centre_eV": -10.8, "lower_mark_eV": -11.1, "upper_mark_eV": -10.0}, "La 5d": {"electrons_per_atom": 1.3, "centre_eV": -2.61, "lower_mark_eV": -5.7, "upper_mark_eV": -0.8}, "La 4f": {"electrons_per_atom": 0.3, "centre_eV": -1.62, "lower_mark_eV": -3.2, "upper_mark_eV": -0.4}, "Mn 3d": {"electrons_per_atom": 4.8, "centre_eV": -3.47, "lower_mark_eV": -5.1, "upper_mark_eV": -0.7}, "O 2p": {"electrons_per_atom": 5.0, "centre_eV": -1.95, "lower_mark_eV": -4.1, "upper_mark_eV": -0.4}}, "states_at_the_fermi_level_per_eV_per_atom": 0.5, "mean_states_per_eV_per_atom_in_ranges_from_the_fermi_level": {"−1.5 to 0 eV": 1.01, "−0.3 to 0 eV": 0.96, "0 to 0.3 eV": 0.17, "0 to 1.5 eV": 0.033}, "shares_at_the_fermi_level_percent": {"O 2p": 76, "Mn 3d": 18, "Ba 5d": 2, "La 5d": 1, "La 4f": 1, "the rest": 3}, "states_at_the_fermi_level_per_eV_per_atom_of_its_element": {"Ba 5d": 0.049, "La 5d": 0.071, "La 4f": 0.068, "Mn 3d": 0.59, "O 2p": 0.63}}, "structure": {"cell": {"a": 5.828, "c": 29.748}, "sites": [["Ba", "6c", 0, 0, 0.131], ["Ba", "6c", 0, 0, 0.2737], ["La", "3a", 0, 0, 0], ["Mn", "3b", 0, 0, 0.5], ["Mn", "6c", 0, 0, 0.4137], ["O", "18h", 0.146, 0.854, 0.4598], ["O", "18h", 0.1553, 0.8447, 0.6166]], "relaxed_in": "r²SCAN+U (U = 1.7 eV on Mn)", "starting_structure": "a guess, made by putting other elements into another crystal's structure, and relaxing or resizing it with learned potentials"}, "ground_state": {"method": "r²SCAN+U", "program": "our DFT code", "energy_above_hull_meV_per_atom": 45, "magnetic_order": "ferromagnetic", "kind_of_order_is_decided_in_this_method": false}, "notes_on_the_results": {"notes": ["Within 1.5 eV of the Fermi level the density of states, per eV and atom and averaged over about 0.1 eV, is highest (1.48) at −0.65 eV. It stays above half of that from −1.18 to −0.08 eV. Within 1.5 eV of the Fermi level it is lowest (0.000) at the upper end of that range.", "The remaining notes are on the crystal's structure and ground state.", "The magnetic order is undecided, since the lowest states are too close to rank with confidence.", "The electrons with a U may settle in several states, and this is the lowest that a search found in this cell.", "The ground state's Fermi level lies about 0.2 eV below a gap of about 2.7 eV, with 1 hole between them for every 20 atoms. A functional without exact exchange, or a high symmetry, can spread out a carrier that the real crystal traps.", "The crystal comes out as a metal with its U, which suits insulators: a U favours moments, and an order of charges or orbitals that would open a gap can be missed."]}, "run_times": {"this_property": ["Our DFT code, r²SCAN+U single point with density of states, 2 runs (20 atoms, 7×7×7 k-mesh, 13×13×13 k-mesh for the density of states, spin-polarised): 2.0 to 2.4 min each on 16 vCPUs (AMD EPYC).", "Of these, the runs added for the analysis of the shells (methods run: r²SCAN+U) used 33 vCPU-minutes.", "Of these, the runs added for the analysis of the Fermi level (methods run: r²SCAN+U) used 38 vCPU-minutes.", "A calculation may also rest on runs that weren't added for it."]}}